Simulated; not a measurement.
{"formula": "BiSnSbO6", "space_group": "P-31c", "property": "point defect", "of": {"defect": "O vacancy"}, "method": {"name": "HSE06 supercell at one k-point, with the atoms held where r²SCAN left them after a search in PBEsol, and corrected for its size", "program": "VASP 6.6.1, with our DFT code for the band gap and the permittivities, and pydefect 0.10.1 for the correction", "known_error": "Seven anion vacancies' levels were 0.5 eV from measured ones on average."}, "notes": ["Charges from +2 to −2 were calculated, in a supercell of 72 atoms whose images lie 9.9 Å apart. There, at one mean-value k-point, away from Γ, VASP relaxed eleven defect structures with PBEsol, and then, with r²SCAN, the best at each charge that the defect held. A relaxation stops, often at its first step in the second functional, once it is predicted to gain under 4 meV more in the first or 8 meV in the second, and that gain is counted. One that runs out of steps may have up to 50 meV left. The size correction (after Kumagai and Oba) uses a static permittivity of 23 to 24 by axis.", "In such a compound of Bi, HSE06's gap may be too wide as well as too narrow, and the levels' depths err with it.", "The remaining notes are on the crystal's structure and ground state.", "With spin–orbit coupling a gap in r²SCAN is usually too narrow, so it needn't be nearer the real one than the gap without."], "structure": {"cell": {"a": 5.359, "c": 9.925}, "sites": [["Bi", "2b", 0, 0, 0], ["Sn", "2c", "1/3", "2/3", 0.25], ["Sb", "2d", "2/3", "1/3", 0.25], ["O", "12i", 0.0104, 0.3699, 0.6395]], "relaxed_in": "r²SCAN", "starting_structure": "a calculated one from the Alexandria database"}, "values": {"host_band_gap_eV": 3.44, "stable_charges": [2, 0, -2], "further_charges_may_be_stable": true, "transition_levels": [{"charges": "+2/0", "above_valence_band_eV": 1.69, "below_conduction_band_eV": 1.75}, {"charges": "0/-2", "above_valence_band_eV": 3.07, "below_conduction_band_eV": 0.37}]}, "ground_state": {"method": "r²SCAN", "program": "our DFT code", "energy_above_hull_meV_per_atom": 29, "magnetic_order": "none"}, "notes_on_the_results": {"notes": ["VASP then ran HSE06 on five of the defect's structures and on the perfect cell, with the atoms held. Those are the states that were stable in r²SCAN or might become so, and the hybrid hasn't tested any other charge. The valence-band top is the perfect cell's highest level, moved by r²SCAN's step from its k-point to the true top, and the gap of 3.4 eV is HSE06's by our DFT code. These values leave out spin–orbit coupling, which narrows the ground state's gap by 0.38 eV.", "As the Fermi level rises through the gap, the defect's charge goes from +2 to 0, then −2. (+2/0) lies 1.69 eV above the valence-band top and 1.75 eV below the conduction-band bottom. It takes more than one electron at once (negative U), and there the charge +1 lies 0.23 eV higher. (0/−2) lies 3.07 eV above the valence-band top and 0.37 eV below the conduction-band bottom. It takes more than one electron at once, but there the charge −1 lies 0.08 eV higher, so near that a negative U isn't shown.", "Counting from the valence-band top, the study from r²SCAN's energies, in the same gap, has (+2/0) at 1.55 eV; (0/−2) at 3.03 eV.", "At a charge of +2, its nearest Sb (at first 1.99 Å away) moves about 0.25 Å outwards, its nearest Sn (at first 2.07 Å away) moves about 0.25 Å outwards, and its nearest Bi (at first 2.40 Å away) moves about 0.15 Å outwards. At a charge of 0, its nearest Sb (at first 1.99 Å away) moves about 0.2 Å inwards, its nearest Sn (at first 2.07 Å away) moves about 0.1 Å outwards, and its nearest Bi (at first 2.40 Å away) moves about 0.1 Å outwards. At a charge of −2, its nearest Sb (at first 1.99 Å away) moves about 0.1 Å inwards, its nearest Sn (at first 2.07 Å away) moves about 0.3 Å inwards, and its nearest Bi (at first 2.40 Å away) moves about 0.05 Å outwards.", "The remaining notes are on the crystal's structure and ground state.", "Without spin–orbit coupling, a wide gap in r²SCAN of an oxide of Bi is typically within about 10% of the measured edge of absorption."]}, "run_times": {"this_property": ["Our DFT code, r²SCAN single point (18 atoms, 48 k-points): 13 s on 4 vCPUs (AMD EPYC).", "Our DFT code, HSE06 single point (18 atoms, 48 k-points): 42 s on 16 vCPUs (AMD EPYC).", "Our DFT code, r²SCAN single point with band energies (18 atoms, 75 k-points, bands at 4 k-points): 10 s on 4 vCPUs (AMD EPYC).", "Our DFT code, r²SCAN DFPT Γ-point phonons, permittivity and Born charges with their ground state (18 atoms, 48 k-points, further k-points of its own for the field's response): 47 s on 16 vCPUs (AMD EPYC).", "pydefect, finite-size charge corrections, 17 runs: 2 to 3 s each on 4 vCPUs, summing to 40 s.", "Its runs, timed or not, include those on the perfect crystal, and the semilocal search for the defect's structures."]}}